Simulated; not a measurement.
{"defect": "a dangling bond on Si, backed by three O", "passivant": "SH", "place": "3.2 Å into the amorphous SiO₂ from interface 2, strained Si₀.₅Ge₀.₅(001) under SiO₂", "stack": "SiO₂ on strained Si₀.₅Ge₀.₅(001)", "series": ["one dangling bond's passivants (at H113, a dangling bond on Si, backed by three O) in a stack of SiO₂ on strained Si₀.₅Ge₀.₅(001), by the passivant", "SH on the dangling bonds in a stack of SiO₂ on strained Si₀.₅Ge₀.₅(001)", "SH, at the dangling bond that H113 leaves in a stack of SiO₂ on Si(001) (model 3), and in stacks of the same bonding, by the channel's share of Ge"], "model": "The clean cell has 208 atoms and is 10.9 × 10.9 Å in the plane. It repeats 18 Å of Si₀.₅Ge₀.₅ and 12 Å of amorphous SiO₂, with no vacuum. In the plane the Si₀.₅Ge₀.₅ has r²SCAN's lattice constant of Si (a = 5.444 Å). The alloy is ordered, but its atoms that bond to the film's anions are all Si, and so are those that bear H. Its band edges are those of a 16-atom cell, which in r²SCAN lay within 0.06 eV (about 10% of the gap) of the mean of six random 64-atom ones. The film is one small, fully bonded network of about 2.2 g/cm³, which stands in for the glass. The channel's atoms with one, two and three bonds to O number 2, 5 and 2 at interface 1, and 2, 5 and 0 at interface 2. The cell has the bonds of a model of SiO₂ on Si(001). That is one of 48 networks that were annealed by switching bonds under a model of springs, with six H atoms on chosen sorts of site. The learned potential PET-MAD relaxed the lowest, and r²SCAN chose among eight for a low energy, a clean gap, a small field in the channel and a usual density. The cell was aged until 47 anneals and pushes with PET-MAD proposed nothing that r²SCAN put 0.01 eV lower. r²SCAN then relaxed its atoms and its period. A real interface has many local structures, and this is only one. The disorder of so small a cell leaves a built-in field of about 0.5 V/nm in the film, in HSE06, which shifts its levels with depth.", "method": "Plane-wave PAW DFT in our DFT code, with waves that fade out about a cutoff of 510 eV and end at 561, the one k-point (¼, ¼, ¼) and 0.01 eV of Gaussian smearing. The meta-GGA r²SCAN and the screened hybrid HSE06 each relaxed all the atoms, at a fixed lattice. The learned potential PET-MAD, which knows no charge, relaxed 22 starts of the bare defect and 48 with the passivant, and proposed their forms. Rough neutral single points, and then the relaxed states' orbitals, suggested which charges could be stable with the Fermi level between about -1.6 and 2.5 eV on HSE06's scale below. No charge past ±4 was tried, nor past ±2 in a cell that differs from the clean one only by an O atom or an added H. r²SCAN relaxed the likeliest forms, and any that were built by rule, with the charge +1, 0 or −1 when bare and 0 with the passivant. In each charge that the passivated one held, it also relaxed any new form among the lowest two that another learned potential found from those forms and 32 or more distortions. For the passivated defect that search had two rounds, whose starts and forms are counted together, repeats included. The second had more and other distortions, and handed up to twice as many forms to r²SCAN. HSE06 relaxed the lowest of them, and further starts. Each charge's lowest state was then solved again with a free spin and a search for lower electronic states. A charge counts only if it stays at the defect, and its periodic images are removed by this study's own solution of Komsa and Pasquarello's model for layered dielectrics. The single points are only of the charges that HSE06 holds. So small a cell can't show a shallow level. A layer's band edges are calculated apart, in the same functional on a k-mesh, and lined up by the potential at its inner atoms. They are the bulk material's, and lack a thin layer's confinement, though a monolayer's are those of the lone sheet. A crystal's have r²SCAN's shift from spin–orbit coupling, which nothing else has, and a glass's lie in the tails of its bands. No energy has vibrations or temperature.", "known_errors": "Against 10 measured activation energies of H₂'s reaction with dangling bonds and of the H's loss, with zero-point terms, HSE06 was 0.35 eV off on average (16% of their size). That missed our marks, but beat predicting no change between like cases. The others' mean misses were: HISS 0.36 eV (17%), r²SCAN 0.39 eV (18%). At the Si and Ge of a channel, its barriers counted from H₂ in the gas were on average 0.33 eV too low (21%), and its energies to free an H atom 0.48 eV too high (18%). Some of the measured barriers count from H₂ dissolved in the oxide, which could move that first error by 0.1 eV (6%) either way. Those are all in Si, SiGe, SiC or SiO₂, and no other material's, passivant's or step's energy was checked. r²SCAN's anharmonic X–H stretches were on average 2.6% from 12 measured ones, some of them on free surfaces. That failed our check, as it did no better between like cases than predicting no change. Against 10 measured levels of dangling bonds at Si and SiC under SiO₂, HSE06 was 0.58 eV off on average (28% of the gap). That failed our check, as it did no better between like cases than predicting no change. On Si its +1/0 levels were on average 0.31 eV too low (28%), and its 0/−1 levels 0.13 eV too high (12%). On SiC those of a C adatom over a second-layer C, which may not be the measured centre, were 2.01 eV too high (62%). Against 46 measured levels of main-group defects in bulk crystals, placed in the middle of such stacks' channels, HSE06 gave a value for 43, and was 0.13 eV off on average (7% of the gap). That missed our marks, but beat predicting no change between like cases. Against 24 measured levels of transition metals placed likewise, HSE06 was 0.18 eV off on average (13% of the gap). That passed our check. Against 9 measured levels in insulators, which are less surely assigned, HSE06 gave a value for 7, and was 0.54 eV off on average (8% of the insulator's calculated gap), mostly too low. That missed our marks, but beat predicting no change between like cases. Against 36 measured valence offsets at insulators, HSE06 was 0.73 eV off on average (36% of their size), mostly too low. That missed our marks, but beat predicting no change between like cases. HSE06's isotropic hyperfine couplings were a median of 22% from 9 measured ones. That missed our marks, but beat predicting no change between like cases. This stack's HSE06 barrier for electrons from Si₀.₅Ge₀.₅ into amorphous SiO₂, as a mean over its interfaces, is 0.70 eV (23%) under one laboratory's measurement. A 4×4 k-mesh moved r²SCAN's formation energies of seven defects by up to 0.03 eV (about 1%) in a stack on Si that is 12 Å wide, and a Si vacancy's by 0.18 eV (about 5%) in one of 11 Å. The search for forms had one round unless the method says two, and it can miss a lower one, above all in a glass. After one round, a harder search put some charge over 0.1 eV lower in r²SCAN in 18 of 70 random defects, by 0.55 eV on average (19% of those formation energies) and up to 1.3. After two, a third round did so in 8 of 50 others, by 0.47 eV on average (23% of those formation energies) and up to 1.0. A state with fewer than two unpaired electrons had our DFT code's light search for lower electronic states, and its standard one lowered none of 180 such states. In 139 defects, VASP's r²SCAN levels on the same structures differed by 0.02 eV on average (0.8% of the first layer's HSE06 gap). In 73 cases drawn at random, a wider search from another seed found a passivated form over 0.1 eV lower in r²SCAN for 21, by up to 3.44 eV (74% of its binding energy). In 69 cases, VASP's r²SCAN binding energy on the same structures differed by 0.03 eV on average (0.5%).", "notes": ["The stack was built round an H atom at this site, so a larger passivant may have less room than one that was there as the insulator grew.", "In each charge the search preferred forms in which the passivant stays as a cap on that atom. One with other bonds can be lower.", "Bare: The defect may have further levels in its own layer's wider gap, since a charge whose orbital lies in the bands of Si₀.₅Ge₀.₅ can't be kept on it here.", "Bare: At a level outside the gap of Si₀.₅Ge₀.₅, one of the two charges would in time give its carrier to those bands. It stays at the defect here, since this thin cell's gap is wider or its own atoms hold it.", "With the passivant: No other charge was run, as no form had an orbital at the defect that could take one in that range. This cell can't show a shallow level.", "With the passivant: The defect may have further levels in its own layer's wider gap, since a charge whose orbital lies in the bands of Si₀.₅Ge₀.₅ can't be kept on it here.", "With the passivant: In charge 0 it lies 4.6 Å into the amorphous SiO₂ from interface 2, strained Si₀.₅Ge₀.₅(001) under SiO₂."], "conventions": "Edges, levels and orbitals count from each functional's own valence edge of Si₀.₅Ge₀.₅, where that layer comes nearest to the bare defect. A built-in field makes that edge vary with depth, which moves any energy that changes the charge. A binding energy is what it takes to remove the passivant, and a reaction energy is negative where passivation gives energy off. A solid element has its r²SCAN structure, a dense k-mesh, and no spin unless it's Cr, Mn, Fe, Co or Ni. An energy at an edge or at mid-gap has the Fermi level there in Si₀.₅Ge₀.₅, and each defect in its lowest held charge. Atoms keep their numbers in the clean stack, added ones follow those, and z runs across the layers. Each near atom is at its periodic image nearest the defect, so a bond may cross the cell's edge. An IAO charge is an atom's charge in our DFT code's intrinsic atomic orbitals.", "band_edges_eV": {"HSE06": {"Si₀.₅Ge₀.₅": {"valence": 0.0, "conduction": 0.74}, "amorphous SiO₂": {"valence": -4.48, "conduction": 2.99}}, "HISS": {"Si₀.₅Ge₀.₅": {"valence": 0.0, "conduction": 0.98}, "amorphous SiO₂": {"valence": -5.02, "conduction": 3.53}}, "TASK": {"Si₀.₅Ge₀.₅": {"valence": 0.0, "conduction": 0.72}, "amorphous SiO₂": {"valence": -4.24, "conduction": 4.25}}, "r²SCAN": {"Si₀.₅Ge₀.₅": {"valence": 0.0, "conduction": 0.42}, "amorphous SiO₂": {"valence": -3.85, "conduction": 2.51}}, "G₀W₀ from HSE06, in the bulk crystal, on HSE06's scale, with no like correction to the defect's levels": {"known_error": "G₀W₀'s edges aren't shown to be better than the hybrids'. It has no vertex terms or vibrations, its gap of Si is 1.41 eV, or 26% over the 1.12 measured at room temperature, and a start from r²SCAN made seven crystals' gaps 6 to 15% narrower.", "Si₀.₅Ge₀.₅": {"valence": -0.55, "conduction": 0.43}}}, "binding_energy_eV": {"against a free SH radical": {"with both in charge 0": {"HSE06": 4.0, "HISS": 4.02, "r²SCAN": 4.06}, "at the valence edge": {"HSE06": 4.0, "HISS": 4.02, "r²SCAN": 4.06}, "at mid-gap": {"HSE06": 4.0, "HISS": 4.02, "r²SCAN": 4.06}, "at the conduction edge": {"HSE06": 4.0, "HISS": 4.02, "r²SCAN": 4.06}}}, "reaction_energy_at_mid-gap_eV": {"exchanging atoms with orthorhombic S₈ and H₂ molecules": {"HSE06": -2.65, "HISS": -2.78, "r²SCAN": -2.62}, "from H₂S, giving off 1/2 H₂": {"HSE06": -2.22, "HISS": -2.28, "r²SCAN": -2.34}}, "effect on the gap of Si₀.₅Ge₀.₅": {"bare, it is neutral across the gap; with the passivant, it is neutral across the gap": ["HSE06", "HISS", "r²SCAN"]}, "lowest_held_charges_as_the_Fermi_level_rises_through_that_gap": {"bare": {"HSE06": ["0"], "HISS": ["0"], "TASK": ["0"], "r²SCAN": ["0"]}, "passivated": {"HSE06": ["0"], "HISS": ["0"], "r²SCAN": ["0"]}}, "charge_transition_levels_eV": {"bare": {"+1/0": {"HSE06": -0.44, "HISS": -0.28, "TASK": -0.66, "r²SCAN": -0.76}, "0/−1": {"HSE06": 0.96, "HISS": 1.35, "TASK": 1.12, "r²SCAN": 0.74}}, "passivated": "No deep level was found."}, "agreement_of_the_functionals": {"spread_of_the_binding_energy_at_mid-gap": "0.06 eV, or 1% of HSE06's binding energy", "all_give_the_reaction_with_the_elements_one_sign": true, "all_give_one_effect_on_the_gap": true}, "bare_at_mid-gap_in_HSE06": [{"charge": "0", "net_spin_moment_mu_B": 1, "atoms": [{"atom": "Si112", "bonds_angstrom": {"O195": 1.63, "O199": 1.636, "O151": 1.637}, "bond_angles_degrees": [106.3, 109.7, 111.7], "iao_charge": 1.4, "iao_charge_in_the_clean_stack": 1.59}], "largest_move_of_a_host_atom_angstrom": {"within 5 Å": 1.03, "beyond": 0.07}, "hirshfeld_spins": {"Si112": 0.63}, "hyperfine_couplings_MHz": [{"atom": "Si112", "isotope": "Si-29", "isotropic": -1135.4, "principal_values": [-1249.5, -1078.5, -1078.2]}, {"atom": "O151", "isotope": "O-17", "isotropic": -72.7, "principal_values": [-92.8, -63.1, -62.2]}, {"atom": "O199", "isotope": "O-17", "isotropic": -67.7, "principal_values": [-91.0, -56.7, -55.4]}, {"atom": "O195", "isotope": "O-17", "isotropic": -53.9, "principal_values": [-80.0, -41.4, -40.3]}], "localised_orbitals": [{"eV": -1.24, "spin": "up", "filling": 1.0, "share_on_the_near_atoms": 0.64, "largest_shares": {"Si112": 0.37, "O195": 0.07, "O199": 0.06}}], "included_correction_for_periodic_images_eV": 0.0}], "passivated_in_HSE06": [{"charge": "0", "net_spin_moment_mu_B": 0, "atoms": [{"atom": "S209", "bonds_angstrom": {"H210": 1.344, "Si112": 2.114}, "bond_angles_degrees": [94.2], "iao_charge": -0.34}, {"atom": "H210", "bonds_angstrom": {"S209": 1.344}, "iao_charge": 0.14}, {"atom": "Si112", "bonds_angstrom": {"O195": 1.616, "O199": 1.619, "O151": 1.632, "S209": 2.114}, "bond_angles_degrees": [107.0, 107.7, 107.8, 109.5, 111.6, 113.2], "iao_charge": 1.6, "iao_charge_in_the_clean_stack": 1.59}], "new_bonds_angstrom": {"Si112–S209": 2.11, "S209–H210": 1.34}, "largest_move_of_a_host_atom_angstrom": {"within 5 Å": 0.3, "beyond": 0.17}, "localised_orbitals": [{"eV": -2.57, "spin": "both", "filling": 1.0, "share_on_the_near_atoms": 0.73, "largest_shares": {"S209": 0.56}}], "included_correction_for_periodic_images_eV": 0.0, "near_atoms_angstrom": {"S209": [0.7, 0.34, -0.21], "H210": [-0.44, 0.82, -0.73], "Si112": [-0.27, -1.15, 0.94], "O195": [-1.18, -2.07, -0.03], "O199": [-1.23, -0.55, 2.09], "O151": [0.9, -2.1, 1.57], "O145": [-1.56, -1.42, -2.59], "Si121": [-1.74, -2.55, -1.45], "O162": [-1.57, 3.06, 0.79], "O143": [3.14, -1.73, 0.32], "O178": [0.78, 3.01, 2.01], "Si130": [2.21, -2.87, 1.0], "Si129": [-2.17, 0.23, 3.15], "H115": [-0.36, 3.59, -1.56], "O114": [-0.79, 3.14, -2.29], "Si142": [-0.3, 3.93, 1.25], "Si136": [-3.07, 2.6, 1.26], "O202": [3.05, 1.82, 2.37], "O150": [-3.88, 1.81, 0.11], "O164": [1.73, -3.98, -0.08], "O148": [0.42, 4.55, -0.06]}}], "hydrogen's_vibrations_in_r²SCAN": {"charge": "0", "stretches_with_only_that_bond's_atoms_moving_per_cm": [{"bond": "S209–H210", "length_angstrom": 1.346, "with_H": {"harmonic": 2663, "anharmonic_fundamental": 2572}, "with_D": {"harmonic": 1912, "anharmonic_fundamental": 1865}}]}, "higher_forms_with_the_passivant": {"charge 0": {"r²SCAN": [{"eV_higher": 0.06, "net_spin_moment_mu_B": 0, "new_bonds_angstrom": {"Si112–S209": 2.13, "S209–H210": 1.35}}]}}, "run_times": ["r²SCAN relaxation in our DFT code, 9 runs (207 to 208 atoms): 57 to 346 s each on 16 vCPUs (AMD EPYC, Intel Xeon).", "search of the defect's forms with the learned potential PET-MAD, 3 runs (207 to 209 atoms): 249 to 403 s each on 16 vCPUs (AMD EPYC, Intel Xeon).", "r²SCAN single point with a search for lower states in our DFT code, 4 runs (207 to 208 atoms): 107 to 174 s each on 16 vCPUs (AMD EPYC, Intel Xeon).", "r²SCAN rough single points on the proposed forms in our DFT code, 6 runs (207 to 209 atoms): 37 to 122 s each on 16 vCPUs (AMD EPYC, AMD EPYC 9755, Intel Xeon, Intel Xeon 6975P-C).", "HSE06 relaxation in our DFT code (208 atoms): 292 s on 16 vCPUs (AMD EPYC).", "HSE06 single point with a search for lower states in our DFT code, 4 runs (207 to 208 atoms): 31 to 37 s each on one H200.", "HSE06 relaxation in our DFT code, 3 runs (207 atoms): 14 to 21 s each on one H200.", "HISS single point with a search for lower states in our DFT code, 3 runs (207 atoms): 53 to 61 s each on one H200.", "HISS single point with a search for lower states in our DFT code, 2 runs (208 to 209 atoms): 53 to 64 s each on one H100.", "TASK single point with a search for lower states in our DFT code, 4 runs (207 to 208 atoms): 99 to 246 s each on 16 vCPUs (AMD EPYC, Intel Xeon).", "r²SCAN relaxation in our DFT code, 6 runs (209 atoms): 11 to 15 s each on one H100.", "relaxations with a learned potential, and not DFT, 2 runs (209 atoms): 7 s each on one shared H100.", "r²SCAN single point with a search for lower states in our DFT code (209 atoms): 15 s on one H100.", "HSE06 relaxation in our DFT code (209 atoms): 17 s on one H100.", "HSE06 single point with a search for lower states in our DFT code (209 atoms): 34 s on one H100.", "r²SCAN displacements of hydrogen in our DFT code (209 atoms): 322 s on 16 vCPUs (Intel Xeon 6975P-C)."]}